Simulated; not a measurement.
{"formula": "KCoTeO6", "space_group": "P312", "property": "effective masses", "method": {"name": "r²SCAN+U without spin–orbit coupling or phonons, as the bare bands' conductivity masses, averaged over each edge's carriers at 300 K", "program": "The DFT code and BoltzTraP2 26.3.1"}, "notes": ["A carrier's mass is the harmonic mean over directions.", "The distance to the next band is the least at one k-point, among the states within 0.1 eV of the edge.", "A density-of-states mass is that of one band with both spins which would hold as many carriers.", "Spin–orbit coupling on its heavy atoms can change the masses markedly.", "The moments are held in their order, which a real crystal may have lost at 300 K. Another order, even of nearly the same energy, can halve or double a heavy mass.", "These masses can depend strongly on the U, and with the same U two codes differed by a quarter in one of our tests. Real carriers in such a crystal may hop as small polarons, which are left out.", "Coordinates of k are in the reciprocal axes of the conventional cell.", "The remaining notes are on the crystal's structure and ground state.", "In our tests on oxides, the gap in r²SCAN with a U missed measured ones by 0.5 eV on average, and was about as often too wide as too narrow.", "r²SCAN+U can choose the wrong magnetic order, or give one to a crystal that really has none."], "caution": "Some of these results are doubtful; see the notes after them.", "values": {"electron_mass_mₑ": 7.8, "electron_masses_by_direction_mₑ": {"in the ab plane": 6.1, "along c": 18}, "electron_density_of_states_mass_mₑ": 7.2, "effective_density_of_conduction_states_at_300_K_per_cm3": 4.8e+20, "conduction_bottom_at": "near k = (0.67, −0.33, 0.33)", "distance_to_the_next_conduction_band_of_its_spin_eV": 0.03, "distance_to_the_conduction_bottom_of_the_other_spin_eV": 0.42, "hole_mass_mₑ": 2.7, "hole_masses_by_direction_mₑ": {"in the ab plane": 2.1, "along c": 6.9}, "hole_density_of_states_mass_mₑ": 2.7, "effective_density_of_valence_states_at_300_K_per_cm3": 1.1e+20, "valence_top_at": "near k = (0.67, −0.33, 0.33)", "distance_to_the_next_valence_band_of_its_spin_eV": 0.32, "distance_to_the_valence_top_of_the_other_spin_eV": 0.37}, "structure": {"cell": {"a": 5.026, "c": 6.01}, "sites": [["K", "1a", 0, 0, 0], ["Co", "1d", "1/3", "2/3", 0.5], ["Te", "1f", "2/3", "1/3", 0.5], ["O", "6l", 0.0113, 0.3931, 0.3213]], "relaxed_in": "r²SCAN+U (U = 2.3 eV on Co)", "starting_structure": "a calculated one from the Alexandria database"}, "ground_state": {"method": "r²SCAN+U", "program": "dft", "energy_above_hull_meV_per_atom": 103, "magnetic_order": "ferromagnetic", "kind_of_order_is_decided_in_this_method": false}, "notes_on_the_results": {"notes": ["The gap of these bands, 0.96 eV, is well under HSE06's, 2.18, but HSE06 can overstate the gaps of such compounds, so either may be the nearer.", "The remaining notes are on the crystal's structure and ground state.", "The magnetic order is undecided, since the lowest states are too close to rank with confidence.", "The gap depends on the order: in r²SCAN+U and on the same k-points, another state, with opposed spins and no net moment, has a gap that is 0.07 eV wider."], "on_the_method": {"known_error": "We have no test on magnets or on bands as narrow as its electrons', whose masses depend strongly on the functional and the U, and whose real carriers often hop as small polarons."}}, "run_times": {"this_property": ["r²SCAN+U single point with band energies, 4 runs (9 atoms, 294 k-points, spin-polarised): from 12 s (bands at 55 k-points) to 40 s (bands at 320 k-points) on 16 vCPUs, summing to 95 s.", "r²SCAN+U single point with band energies (9 atoms, 294 k-points, bands at 7 k-points, spin-polarised): 30 s on 4 vCPUs (Intel Xeon).", "BoltzTraP2, band interpolation and Boltzmann transport (9 atoms, 8 bands, 194 irreducible k-points): 7 s on 4 vCPUs (Intel Xeon).", "Together these used 28 vCPU-minutes."]}}